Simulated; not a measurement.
{"formula": "C24H36CoN2O8", "space_group": "P1", "property": "Bader charges", "method": {"name": "r²SCAN+rVV10, with Bader's analysis of the density", "program": "our DFT code", "known_error": "In our tests on over 100 crystals, our DFT code's and VASP's mean charges of an element differed by 0.01 e in the median, and by about 0.3 e at most, in perchlorates, where our DFT code's match a calculation with all the electrons."}, "notes": ["Sites are numbered by element in the order of the structure's list, and are given only where an element's atoms differ by 0.05 e or more.", "A Bader charge is not an oxidation state: in a salt it's usually smaller, and in an alloy it also counts how the atoms share the space.", "Our own script averages the atoms' charges, and gives any maximum of the density on a bond between two like atoms of a non-metal or metalloid to those atoms.", "The remaining notes are on the crystal's structure and ground state.", "Without a U, the gap in r²SCAN+rVV10 of a compound with moments on an open d shell can be several times too narrow.", "r²SCAN+rVV10 can choose the wrong magnetic order, or give one to a crystal that really has none."], "caution": "The crystal's structure or ground state is in some doubt; see the notes after the results.", "values": {"mean_charges_e": {"N": -1.07, "H": 0.15, "Co": 1.35, "C": 0.23, "O": -1.24}, "charges_of_unlike_sites_e": {"H1": 0.03, "H2": 0.03, "H3": 0.04, "H4": 0.05, "H5": 0.03, "H6": 0.03, "H7": 0.04, "H8": 0.08, "H9": 0.04, "H10": 0.02, "H11": 0.64, "H12": 0.03, "H13": 0.05, "H14": 0.08, "H15": 0.03, "H16": 0.09, "H17": 0.05, "H18": 0.06, "H19": 0.59, "H20": 0.04, "H21": 0.61, "H22": 0.07, "H23": 0.61, "H24": 0.62, "H25": 0.09, "H26": 0.05, "H27": 0.1, "H28": 0.04, "H29": 0.65, "H30": 0.03, "H31": 0.04, "H32": 0.09, "H33": 0.03, "H34": 0.08, "H35": 0.05, "H36": 0.03, "C1": -0.06, "C2": 0.29, "C3": -0.05, "C4": 0.31, "C5": 0.51, "C6": -0.05, "C7": 0.3, "C8": 0.3, "C9": -0.04, "C10": -0.03, "C11": -0.04, "C12": -0.07, "C13": -0.04, "C14": 0.29, "C15": 1.72, "C16": -0.07, "C17": -0.06, "C18": 1.71, "C19": -0.07, "C20": 0.28, "C21": -0.04, "C22": -0.04, "C23": -0.04, "C24": 0.5, "O1": -1.19, "O2": -1.26, "O3": -1.29, "O4": -1.21, "O5": -1.28, "O6": -1.26, "O7": -1.26, "O8": -1.19}, "mean_basin_volumes_Å3": {"N": 8.7, "H": 5.6, "Co": 9.6, "C": 9.2, "O": 16.5}}, "structure": {"cell": {"a": 7.092, "b": 8.573, "c": 10.73, "alpha": 71.39, "beta": 82.98, "gamma": 84.19}, "sites": [["N", "1a", -0.0113, -0.01, 0.0011], ["N", "1a", 0.2446, 0.439, 0.7559], ["H", "1a", -0.011, 0.8551, 0.2046], ["H", "1a", 0.0523, 0.6203, 0.8032], ["H", "1a", 0.1815, 0.6285, 0.5798], ["H", "1a", 0.168, 0.8456, 0.9038], ["H", "1a", 0.2157, 0.5231, 0.9214], ["H", "1a", 0.248, 0.4673, 0.4269], ["H", "1a", 0.2938, 0.6732, 0.7697], ["H", "1a", 0.287, 0.9491, 0.6631], ["H", "1a", 0.2948, 0.2845, 0.5554], ["H", "1a", 0.2671, 0.7283, 0.1084], ["H", "1a", 0.3376, 0.195, 0.0709], ["H", "1a", 0.3416, 0.8317, 0.2092], ["H", "1a", 0.3696, 0.92, 0.0344], ["H", "1a", 0.4403, 0.1364, 0.2474], ["H", "1a", 0.4493, 0.4483, 0.5108], ["H", "1a", 0.4918, 0.397, 0.8508], ["H", "1a", 0.5226, 0.063, 0.4765], ["H", "1a", 0.5373, 0.4677, 0.678], ["H", "1a", 0.5442, 0.5207, 0.0208], ["H", "1a", 0.5822, 0.8152, 0.3434], ["H", "1a", 0.6338, 0.7511, 0.8161], ["H", "1a", 0.6342, 0.6529, 0.1839], ["H", "1a", 0.6408, 0.9352, 0.7314], ["H", "1a", 0.7423, 0.5133, 0.958], ["H", "1a", 0.7066, 0.9958, 0.9577], ["H", "1a", 0.7275, 0.9569, 0.1266], ["H", "1a", 0.7373, 0.7181, 0.5505], ["H", "1a", 0.8299, 0.3909, 0.2391], ["H", "1a", 0.8469, 0.235, 0.7067], ["H", "1a", 0.8905, 0.5066, 0.7054], ["H", "1a", 0.8787, 0.975, 0.392], ["H", "1a", 0.9598, 0.9033, 0.6199], ["H", "1a", 0.9483, 0.1548, 0.1693], ["H", "1a", 0.9822, 0.2911, 0.449], ["H", "1a", 0.9402, 0.9047, 0.8461], ["H", "1a", 0.9633, 0.745, 0.9979], ["Co", "1a", 0.1058, 0.2182, 0.8755], ["C", "1a", 0.0211, 0.9929, 0.4101], ["C", "1a", 0.0174, 0.8625, 0.9341], ["C", "1a", 0.0673, 0.9524, 0.5393], ["C", "1a", 0.0816, 0.9383, 0.1277], ["C", "1a", 0.0917, 0.0951, 0.1669], ["C", "1a", 0.154, 0.0583, 0.3033], ["C", "1a", 0.1796, 0.4937, 0.6189], ["C", "1a", 0.1996, 0.5724, 0.8158], ["C", "1a", 0.2488, 0.977, 0.5632], ["C", "1a", 0.277, 0.8499, 0.118], ["C", "1a", 0.3015, 0.4179, 0.5238], ["C", "1a", 0.3351, 0.0835, 0.3281], ["C", "1a", 0.3818, 0.0422, 0.4576], ["C", "1a", 0.4487, 0.388, 0.7591], ["C", "1a", 0.4872, 0.2076, 0.7664], ["C", "1a", 0.6735, 0.7022, 0.364], ["C", "1a", 0.6997, 0.6111, 0.276], ["C", "1a", 0.7295, 0.2105, 0.0077], ["C", "1a", 0.761, 0.6479, 0.4809], ["C", "1a", 0.7831, 0.0288, 0.0272], ["C", "1a", 0.8111, 0.463, 0.307], ["C", "1a", 0.8755, 0.501, 0.511], ["C", "1a", 0.8977, 0.4075, 0.4242], ["C", "1a", 0.972, 0.4474, 0.6368], ["O", "1a", 0.1993, 0.2107, 0.0632], ["O", "1a", 0.3529, 0.1135, 0.8174], ["O", "1a", 0.5661, 0.2499, 0.0506], ["O", "1a", 0.6442, 0.5935, 0.9771], ["O", "1a", 0.6492, 0.1562, 0.7293], ["O", "1a", 0.6567, 0.8234, 0.7257], ["O", "1a", 0.8514, 0.3141, 0.9456], ["O", "1a", 0.9789, 0.272, 0.6977]], "relaxed_in": "r²SCAN+rVV10", "starting_structure": "a measured one from the Crystallography Open Database"}, "ground_state": {"method": "r²SCAN+rVV10", "program": "our DFT code", "energy_above_hull_meV_per_atom": 138, "magnetic_order": "ferromagnetic", "kind_of_order_is_decided_in_this_method": false}, "notes_on_the_results": {"notes": ["The basins leave out 5% of the cell, where the density is under 0.001 electrons per bohr³.", "The remaining notes are on the crystal's structure and ground state.", "Its volume ends 7% smaller than in the measured structure from which it began. The calculation leaves out thermal and zero-point expansion.", "The magnetic order is undecided, since the lowest states are too close to rank with confidence. The spins lie 7.1 Å or more apart and hardly couple, so they would be paramagnetic at all but the lowest temperatures."]}, "run_times": {"this_property": ["Our DFT code, r²SCAN+rVV10 single point with Bader charges (71 atoms, 72 k-points, spin-polarised): 4.2 min on 16 vCPUs (AMD EPYC)."]}}